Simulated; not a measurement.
{"formula": "Sr2GeN2", "space_group": "P4_2/mbc", "property": "phonon spectrum", "method": {"name": "harmonic phonons by finite displacements in r²SCAN", "program": "The DFT code for the forces and phonopy 4.13 for the interpolation, with our own scripts for the force constants and sums", "known_error": "In our tests on crystals that r²SCAN makes metals without moments, the entropy at 298 K was typically 2% from the measured one and at worst 13% too low (13 crystals), the highest optical frequency at Γ, without any longitudinal shift, typically 4% and at worst 14% (14), and the zone's boundary wasn't tested."}, "notes": ["The force constants are from frozen waves at 6 distinct wavevectors, on a superlattice that is at least 10 Å across.", "The k-mesh stands for a supercell 46 Å across, and not the 48 or more that we aim at in a metal, to keep within our limits on one calculation's memory and time.", "The electrons are smeared by 0.15 eV, which weakens any anomaly that comes from the Fermi surface.", "The sums over the modes are given whether or not the crystal survives to each temperature, and leave out anharmonicity, thermal expansion and the electrons' part.", "The k-points can move a metal's low modes far: in our tests a denser mesh raised one by half in one metal, and made a large imaginary one real in another.", "An instability that the Fermi surface causes between the calculated wavevectors could be missed, as could a weak one to a uniform strain.", "The Debye temperature is that of a Debye spectrum with the same mean frequency, and can lie far from the usual one, which rests on the sound waves.", "The dispersion's lines are in the reciprocal axes of the conventional cell, and run from Γ up to the wave that doubles the primitive cell. A point with * is interpolated, which is least sure for the lowest branches, and can make a real mode imaginary. Only the lowest and the highest modes are listed, and … stands for the rest."], "caution": "Some of these results are doubtful; see the notes after them.", "structure": {"cell": {"a": 11.768, "c": 5.387}, "sites": [["Sr", "8h", 0.0222, 0.3483, 0], ["Sr", "8h", 0.133, 0.919, 0], ["Ge", "8h", 0.2441, 0.6508, 0], ["N", "8h", 0.0989, 0.1337, 0], ["N", "8h", 0.1656, 0.5119, 0]], "relaxed_in": "r²SCAN", "starting_structure": "a measured one from the Crystallography Open Database"}, "values": {"has_imaginary_modes": false, "highest_frequency_cm-1": 657, "optical_frequencies_at_gamma_cm-1": [59, 65, 65, 71, 79, 79, 88, 88, 88, 90, 93, 94, 94, 101, 104, 107, 111, 111, 112, 113, 113, 118, 119, 120, 120, 120, 124, 124, 125, 126, 134, 134, 135, 135, 138, 138, 138, 140, 145, 145, 146, 149, 150, 152, 152, 157, 161, 161, 162, 163, 167, 170, 173, 173, 177, 177, 178, 178, 179, 179, 180, 190, 200, 200, 211, 216, 216, 216, 218, 243, 246, 246, 252, 256, 256, 266, 267, 269, 281, 281, 288, 301, 301, 302, 302, 309, 309, 322, 322, 324, 331, 337, 337, 402, 402, 421, 424, 426, 426, 430, 430, 568, 573, 573, 581, 603, 603, 604, 612, 612, 618, 622, 638, 638, 639, 646, 657], "frequencies_at_zone_boundary_cm-1": {"X": [37, 37, 41, 41, 68, 68, 73, 73, 75, 75, 83, 83, 92, 92, 100, 100, 101, 101, 103, 103, 112, 112, 114, 114, 117, 117, 121, 121, 122, 122, 129, 129, 133, 133, 135, 135, 138, 138, 139, 139, 141, 141, 143, 143, 148, 148, 154, 154, 157, 157, 162, 162, 169, 169, 173, 173, 174, 174, 174, 174, 178, 178, 182, 182, 196, 196, 208, 208, 213, 213, 219, 219, 244, 244, 248, 248, 259, 259, 266, 266, 273, 273, 289, 289, 295, 295, 305, 305, 316, 316, 323, 323, 324, 324, 334, 334, 412, 412, 419, 419, 426, 426, 432, 432, 571, 571, 582, 582, 600, 600, 607, 607, 618, 618, 633, 633, 638, 638, 651, 651], "M": [46, 46, 56, 56, 56, 56, 58, 58, 83, 83, 92, 92, 94, 94, 102, 102, 103, 103, 106, 106, 107, 107, 108, 108, 116, 116, 117, 117, 122, 122, 130, 130, 130, 130, 137, 137, 137, 137, 138, 138, 143, 143, 143, 143, 146, 146, 150, 150, 164, 164, 165, 165, 168, 168, 171, 171, 173, 173, 176, 176, 178, 178, 183, 183, 195, 195, 204, 204, 217, 217, 220, 220, 243, 243, 248, 248, 264, 264, 266, 266, 272, 272, 281, 281, 304, 304, 309, 309, 315, 315, 318, 318, 326, 326, 330, 330, 410, 410, 425, 425, 427, 427, 430, 430, 574, 574, 579, 579, 600, 600, 607, 607, 621, 621, 633, 633, 642, 642, 645, 645], "Z": [72, 72, 72, 72, 91, 91, 93, 93, 93, 93, 94, 94, 95, 95, 101, 101, 103, 103, 108, 108, 109, 109, 112, 112, 115, 115, 115, 115, 120, 120, 121, 121, 126, 126, 131, 131, 132, 132, 135, 135, 136, 136, 141, 141, 146, 146, 153, 153, 158, 158, 158, 158, 160, 160, 172, 172, 182, 182, 183, 183, 184, 184, 186, 186, 204, 204, 211, 211, 213, 213, 216, 216, 284, 284, 294, 294, 296, 296, 299, 299, 310, 310, 315, 315, 319, 319, 320, 320, 320, 320, 345, 345, 356, 356, 360, 360, 410, 410, 428, 428, 434, 434, 434, 434, 567, 567, 584, 584, 586, 586, 602, 602, 603, 603, 612, 612, 614, 614, 619, 619], "R": [74, 74, 79, 79, 86, 86, 89, 89, 94, 94, 95, 95, 97, 97, 101, 101, 105, 105, 109, 109, 109, 109, 111, 111, 114, 114, 114, 114, 118, 118, 121, 121, 128, 128, 131, 131, 133, 133, 134, 134, 139, 139, 142, 142, 149, 149, 151, 151, 155, 155, 156, 156, 164, 164, 168, 168, 178, 178, 180, 180, 187, 187, 189, 189, 204, 204, 206, 206, 216, 216, 217, 217, 287, 287, 288, 288, 299, 299, 299, 299, 307, 307, 312, 312, 320, 320, 321, 321, 334, 334, 338, 338, 353, 353, 354, 354, 419, 419, 420, 420, 435, 435, 437, 437, 574, 574, 577, 577, 591, 591, 595, 595, 608, 608, 610, 610, 616, 616, 617, 617], "A": [81, 81, 81, 81, 83, 83, 83, 83, 96, 96, 96, 96, 99, 99, 99, 99, 106, 106, 106, 106, 110, 110, 110, 110, 111, 111, 111, 111, 122, 122, 122, 122, 132, 132, 132, 132, 133, 133, 133, 133, 142, 142, 142, 142, 150, 150, 150, 150, 154, 154, 154, 154, 164, 164, 164, 164, 179, 179, 179, 179, 188, 188, 188, 188, 206, 206, 206, 206, 217, 217, 217, 217, 292, 292, 292, 292, 292, 292, 292, 292, 312, 312, 312, 312, 320, 320, 320, 320, 344, 344, 344, 344, 344, 344, 344, 344, 421, 421, 421, 421, 438, 438, 438, 438, 579, 579, 579, 579, 588, 588, 588, 588, 611, 611, 611, 611, 616, 616, 616, 616]}, "dispersion_cm-1": {"(ζ, 0, 0)": {"ζ = 0": [0, 0, 0, 59, 65, 65, 71, 79, 79, 88, 88, 88, 90, 93, 95, 95, 101, 104, 107, 111, 111, 112, "…", 622, 638, 638, 639, 646, 657], "ζ = 1/4*": [19, 21, 36, 53, 57, 68, 69, 78, 82, 84, 86, 88, 93, 93, 96, "…", 636, 637, 640, 649, 655], "ζ = 1/2": [37, 37, 41, 41, 68, 68, 73, 73, 75, 75, 83, 83, 92, 92, 100, 100, 101, 101, 103, 103, 112, 112, 114, 114, 117, 117, 121, 121, 122, 122, "…", 607, 607, 617, 617, 633, 633, 638, 638, 651, 651]}, "(ζ, ζ, 0)": {"ζ = 0": [0, 0, 0, 59, 65, 65, 71, 79, 79, 88, 88, 88, 90, 93, 95, 95, 101, 104, 107, 111, 111, 112, "…", 622, 638, 638, 639, 646, 657], "ζ = 1/4*": [26, 29, 50, 52, 60, 61, 63, 73, 78, 85, 89, 91, 92, 93, 98, "…", 636, 636, 642, 648, 653], "ζ = 1/2": [46, 46, 56, 56, 56, 56, 58, 58, 83, 83, 92, 92, 94, 94, 102, 102, 103, 103, 106, 106, 107, 107, 108, 108, 116, 116, 117, 117, 122, 122, "…", 607, 607, 621, 621, 633, 633, 642, 642, 645, 645]}, "(0, 0, ζ)": {"ζ = 0": [0, 0, 0, 59, 65, 65, 71, 79, 79, 88, 88, 88, 90, 93, 95, 95, 101, 104, 107, 111, 111, 112, "…", 622, 638, 638, 639, 646, 657], "ζ = 1/4*": [41, 41, 69, 74, 74, 74, 78, 78, 79, 90, 91, 91, 92, 98, 103, 104, 104, 104, 104, 105, 106, "…", 616, 626, 626, 628, 631, 643], "ζ = 1/2": [72, 72, 72, 72, 91, 91, 93, 93, 93, 93, 94, 94, 95, 95, 101, 101, 103, 103, 108, 108, 109, 109, 112, 112, 115, 115, 115, 115, 120, 120, 121, 121, "…", 602, 602, 603, 603, 612, 612, 614, 614, 619, 619]}}, "density_of_states": {"bin_width_cm-1": 40, "percent_of_modes": [0, 5, 18, 19, 12, 6, 4, 10, 6, 0, 7, 0, 0, 0, 5, 7, 1]}, "mean_frequency_cm-1": 251, "mean_frequency_by_element_cm-1": {"Sr": 135, "Ge": 188, "N": 399}, "debye_temperature_of_the_mean_frequency_K": 482, "widest_gap_cm-1": 129, "branch_groups": [{"branches": 72, "range_cm-1": [0, 220], "kinetic_energy_percent": {"Sr": 66, "Ge": 29}}, {"branches": 24, "range_cm-1": [243, 360], "kinetic_energy_percent": {"N": 95}}, {"branches": 8, "range_cm-1": [402, 438], "kinetic_energy_percent": {"N": 90}}, {"branches": 16, "range_cm-1": [567, 657], "kinetic_energy_percent": {"N": 89, "Ge": 11}}], "zero_point_energy_meV_per_atom": 46.7, "vibrational_free_energy_meV_per_atom": {"50 K": 46, "100 K": 44, "200 K": 29, "298 K": 5, "600 K": -108, "1000 K": -316}, "vibrational_entropy_J_per_K_mol_atoms": {"50 K": 2.4, "100 K": 8.5, "200 K": 19.4, "298 K": 27.4, "600 K": 43.5, "1000 K": 55.9}, "isochoric_heat_capacity_J_per_K_mol_atoms": {"50 K": 5.4, "100 K": 12.3, "200 K": 18.8, "298 K": 21.5, "600 K": 23.9, "1000 K": 24.6}, "isochoric_specific_heat_at_298_K_J_per_g_K": 0.389, "mean_on_site_force_constant_N_per_m": {"Sr": 106, "Ge": 228, "N": 150}, "rms_displacement_along_one_axis_at_298_K_Å": {"Sr": 0.085, "Ge": 0.084, "N": 0.091}, "rms_displacement_along_one_axis_at_0_K_Å": {"Sr": 0.04, "Ge": 0.041, "N": 0.061}, "rms_displacement_by_axis_at_298_K_Å": {"Sr": {"c": 0.086, "perpendicular to c": 0.085}, "Ge": {"c": 0.097, "perpendicular to c": 0.077}, "N": {"c": 0.1, "perpendicular to c": 0.087}}}, "ground_state": {"method": "r²SCAN", "program": "dft", "energy_above_hull_meV_per_atom": 0, "magnetic_order": "none"}, "notes_on_the_results": {"notes": ["The zone's boundary is listed only where a wave doubles the cell. The softest mode there has 64% of its kinetic energy on Sr and 27% on Ge, and moves the atoms mostly along c.", "It's calculated as a metal, without LO–TO splitting, so if the real crystal has a gap, the top of each band of modes may be too low.", "The remaining notes are on the crystal's structure and ground state.", "The ground state's bands, in r²SCAN, touch or overlap only slightly, and that functional can close a real gap."]}, "run_times": {"this_property": ["r²SCAN single point, 82 runs: from 38 s (40 atoms, 96 k-points) to 8.5 min (80 atoms, 48 k-points) on 16 vCPUs, summing to 5.4 h.", "phonopy, phonon spectrum and thermal properties from given force constants (40 atoms): 2 s on 4 vCPUs (Intel Xeon).", "phonopy, phonon density of states from given force constants (40 atoms): 2 s on 4 vCPUs (Intel Xeon).", "phonopy, phonon dispersion from given force constants (40 atoms): 2 s on 4 vCPUs (Intel Xeon).", "Together these used 87 vCPU-hours."]}}